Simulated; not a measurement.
{"formula": "InAl3Sb4", "space_group": "P-43m", "property": "surface energy and band edges", "of": {"face": "(1 1 0)", "terminations": ["Al2Sb2, with InAlSb2 at 2.21 Å beneath it as cut", "InAlSb2, with Al2Sb2 at 2.21 Å beneath it as cut"]}, "method": {"name": "r²SCAN+rVV10 on a slab, with HSE06 for the band edges that are marked so", "program": "dft", "known_error": "In our tests on ten faces, ionisation energies were on average 0.4 eV off in HSE06 and 0.8 in r²SCAN, and up to 1.1 and 1.7 too low (MgO), and seven faces' affinities 0.3 and 0.4 eV off on average, and up to 0.9 and 1.2; the surface energy is untested."}, "notes": ["The band edges are the crystal's own, and leave out the face's states in the gap, which either side may hold.", "The cut breaks 5.4 Al–Sb (2.68 Å) and 1.8 In–Sb (2.79 Å) bonds per nm², for the two new faces together.", "The slab's two sides differ, so its energy and stress are their means, and any pair of numbers is in the order of the terminations.", "The slab is bare and stoichiometric. A learned potential (PET-OMat) chose its cut and starting positions, from which r²SCAN+rVV10 relaxed it, with its middle held. A reconstruction may have been missed.", "The remaining notes are on the crystal's structure and ground state.", "Without spin–orbit coupling, a narrow gap in r²SCAN+rVV10 of a compound of Sb, Te, Hg or Tl can be too wide as well as too narrow.", "With spin–orbit coupling a gap in r²SCAN+rVV10 is usually too narrow, so it needn't be nearer the real one than the gap without."], "values": {"mean_surface_energy_J_per_m2": 0.7, "ionisation_energy_eV": [5.03, 4.98], "electron_affinity_eV": [3.85, 3.8], "ionisation_energy_hse06_eV": [5.17, 5.11], "electron_affinity_hse06_eV": [3.66, 3.6], "empty_surface_states_below_conduction_bottom_eV": 0.27, "mean_tensile_surface_stress_averaged_over_directions_N_per_m": 0.5, "outer_atoms_move_out_from_slab_middle_A": [{"Sb": 0.31, "Al": -0.53}, {"Al": -0.58, "In": -0.49, "Sb": 0.24}]}, "structure": {"cell": {"a": 6.245}, "sites": [["In", "1a", 0, 0, 0], ["Al", "3c", 0, 0.5, 0.5], ["Sb", "4e", 0.2582, 0.2582, 0.2582]], "relaxed_in": "r²SCAN+rVV10", "starting_structure": "an ordered model of a disordered alloy, made by putting other elements into a structure from the Materials Project or the Crystallography Open Database and relaxing it with the learned potential PET-OMat", "slab": {"atoms": 40, "thickness_A": 22.1, "surface_cell": {"a": 6.24, "b": 8.83, "gamma": 90.0}}}, "ground_state": {"method": "r²SCAN+rVV10", "program": "dft", "energy_above_hull_meV_per_atom": 6, "magnetic_order": "none"}, "notes_on_the_results": {"notes": ["The values leave out spin–orbit coupling, which takes the crystal's gap from 1.18 to 0.97 eV, and can move both band edges."]}, "run_times": {"this_property": ["The learned potential PET-OMat, first guess at the structure, which DFT may not use (8 atoms): 9 s on 4 vCPUs (AMD EPYC).", "The learned potential PET-OMat, screening and relaxations of candidate slabs, 4 runs (at most 128 atoms): from 56 s (1 face) to 3.4 min (9 faces) on 16 vCPUs (Intel Xeon), summing to 6.6 min.", "r²SCAN+rVV10 single point, 24 runs: from 14 s (24 atoms, 25 k-points, cell with vacuum) to 4.1 min (80 atoms, 28 k-points, cell with vacuum) on 16 vCPUs (AMD EPYC), summing to 22 min.", "r²SCAN+rVV10 single point, 16 runs: from 6 s (8 atoms, 4×4×4 k-mesh) to 74 s (8 atoms, 882 k-points) on 4 vCPUs (AMD EPYC), summing to 5.9 min.", "r²SCAN+rVV10 relaxation in a fixed cell, 8 runs (cell with vacuum): from 16 s (16 atoms, 9 k-points, 8 steps) to 70 s (48 atoms, 8 k-points, 7 steps) on 16 vCPUs (AMD EPYC), summing to 5.4 min.", "r²SCAN+rVV10 single point with band energies, 4 runs (cell with vacuum): from 26 s (24 atoms, 25 k-points, bands at 13 k-points) to 2.0 min (48 atoms, 15 k-points, bands at 17 k-points) on 16 vCPUs (AMD EPYC), summing to 4.9 min.", "r²SCAN+rVV10 single point with band energies, 2 runs (8 atoms, bands at 1 k-point): 7 s (54 k-points) and 7 s (32 k-points) on 4 vCPUs (AMD EPYC).", "HSE06 single point (8 atoms, 54 k-points): 11 s on 16 vCPUs (AMD EPYC).", "HSE06 single point, 4 runs (cell with vacuum): from 2.5 min (16 atoms, 9 k-points) to 19 min (32 atoms, 6 k-points) on 16 vCPUs (AMD EPYC), summing to 39 min.", "Together these used 21 vCPU-hours.", "These runs were for 8 cuts of its faces together."]}}